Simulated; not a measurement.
{"series": "The (321) twin boundary in rutile crystals", "what_changes": "the crystal", "about": "These values are gathered from the members' own records, and the series may have further members that aren't given here. A pair of members is compared in the methods that have both. The methods disagree on it if two put it in opposite orders, each by more than any stated margin, and it's otherwise too close to tell if one is within that margin. Signs are counted likewise. A percentage is null where the mean size is within the margin. Agreement between methods doesn't show that they're right.", "quantities": [{"quantity": "the boundary's energy, in J/m²"}, {"quantity": "the work of separation, in J/m²"}, {"quantity": "the excess volume, in Å³/Å²", "methods_and_checks": ["DFT at 0 K in the DFT code, on the lowest form that a search with potentials found, but for any that was set aside. r²SCAN relaxed it, and HSE06 and PBEsol are single points, scaled to their own bulk volumes. The boundary has the crystal's own composition. The parted faces keep the boundary's repeat, with no larger reconstruction, and may keep part of the boundary. A larger repeat or a further search may find a weaker cut. Too few measurements could be compared to pass or fail our energies of oxides' boundaries. The mean error of r²SCAN was 0.83 J/m² for 2 loosely measured polycrystals, MgO and Al₂O₃ (45% of their size). Two or three ordered boundaries stood for each."], "members": [{"member": "SnO2", "r²SCAN": 0.1}, {"member": "TiO2", "note": "In our r²SCAN runs a stack of (101) twins, which is the α-PbO₂ structure, lies below rutile, so a boundary can gain by growing it. Few or none of the search's random starts led straight to this form, so a lower one may well exist. On average its cut runs about 2 Å to one side of the boundary's plane, so one face may keep most or all of the boundary. The grains are distorted even in their middles (an atom's neighbours lie up to 0.15 Å from their places), so the two boundaries interact. 52% of the cell's atoms fit neither grain, so this is a wide layer, perhaps of another phase, whose energy needn't be a sharp boundary's and may depend on the cell.", "r²SCAN": 0.41}]}]}